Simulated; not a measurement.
{"formula": "VNi2Zn", "space_group": "P4/mmm", "property": "phonon-limited electrical resistivity", "method": {"name": "Harmonic phonons and their coupling to the electrons by linear response in r²SCAN, without spin–orbit coupling, and then the Boltzmann equation, whose result our own script scales to the converged plasma energy", "program": "dft", "known_error": "In our tests it gave 0.35 to 1.6 times the measured resistivities of 37 compounds, and typically 0.85 times."}, "notes": ["The mesh of phonons stands for a supercell 13 Å wide. The electrons' smearing of 0.4 eV, with which the phonons were calculated, can hide a weak charge-density wave. For the sums over the Fermi surface, the phonons and their coupling were interpolated onto a much denser mesh.", "The resistivity that is given without an axis is the inverse of the conductivity's mean over directions, the mean free path is a mean too, and the plasma energy a root mean square.", "In our tests on 20 superconductors, λ in r²SCAN was typically 1.5 times the value inferred from experiment."], "caution": "Some of these results are doubtful; see the notes after them.", "structure": {"cell": {"a": 2.568, "c": 7.027}, "sites": [["V", "1a", 0, 0, 0], ["Ni", "2h", 0.5, 0.5, 0.2513], ["Zn", "1b", 0, 0, 0.5]], "relaxed_in": "r²SCAN", "starting_structure": "a calculated one from the Alexandria database"}, "values": {"resistivity_300K_microohm_cm": 13, "resistivity_by_axis_300K_microohm_cm": {"a": 15, "c": 9.9}, "resistivity_rise_300K_percent_per_K": 0.38, "resistivity_77K_microohm_cm": 1.4, "resistivity_of_8nm_wire_along_best_of_three_axes_300K_microohm_cm": 20, "current_weighted_mean_free_path_300K_nm": 8.8, "drude_lifetime_300K_fs": 14, "electronic_thermal_conductivity_by_wiedemann_franz_300K_W_per_m_K": 57, "plasma_energy_eV": 5.1, "plasma_energy_by_axis_eV": {"a": 5.0, "c": 5.4}, "root_mean_square_fermi_speed_1e6_m_per_s": 0.45, "states_of_both_spins_at_fermi_level_per_eV_per_atom": 0.57, "electron_phonon_coupling_lambda": 0.29, "transport_electron_phonon_coupling": 0.36, "phonon_energy_below_which_half_of_the_transport_coupling_lies_meV": 23, "phonon_energy_below_which_half_of_the_resistivity_at_77K_lies_meV": 20}, "ground_state": {"method": "r²SCAN", "program": "dft", "energy_above_hull_meV_per_atom": 5, "magnetic_order": "none"}, "notes_on_the_results": {"notes": ["In μΩ cm, the resistivity is 1207 times the transport coupling, λ_tr, over the square of the plasma energy in eV, times 0.93 for how fully 300 K excites the phonons, and times 0.85 for the rest: the current favours the states that scatter least, and the bands change within kT of the Fermi level. The rise with temperature and the value at 77 K are by Ziman's formula, which at 77 K lay 10 to 80% above the full Boltzmann equation in our tests.", "The wire is a square one along c, the best of three directions at right angles, whose walls scatter every electron diffusely. Wires in other directions may differ: in our two tests on cubic metals, they gave up to 7% more in NiAl, and about twice as much in ReO₃.", "The mean free path isn't scaled to the converged plasma energy, and its convergence with the mesh for the Fermi surface wasn't checked. With an eighth of the points on the mesh for the Fermi surface, the resistivity comes out within 1%, and the wire's differs by under 1%. The full mesh's density of states is within 3% of the converged one. The phonons' own mesh wasn't refined. At q = (0, 0, 0.5), q = (0.5, 0, 0) and q = (0.5, 0.5, 0.5) in the reciprocal axes of the cell that is given, where a distortion would double the primitive cell, the phonons are merely interpolated, so an instability there could be missed.", "The remaining notes are on the crystal's structure and ground state.", "Learned potentials relaxed some other structures of this formula and put them higher, and DFT didn't calculate them, so one may still be lower."]}, "run_times": {"this_property": ["r²SCAN single point (4 atoms, 196 k-points): 8 s on 4 vCPUs (Intel Xeon).", "r²SCAN relaxation (4 atoms, 800 k-points, 4 steps): 9 s on 4 vCPUs (Intel Xeon).", "r²SCAN relaxation (4 atoms, 4,536 k-points, 4 steps): 10 s on 16 vCPUs (Intel Xeon).", "r²SCAN DFPT electron–phonon coupling with its ground state, Boltzmann resistivity and Eliashberg equations (4 atoms, 972 k-points, 36-point q-mesh, 18,432-point fine k- and q-mesh): 44 min on 60 vCPUs (Intel Xeon).", "Together these used 44 vCPU-hours."]}}